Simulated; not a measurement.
{"series": "Sharp joins with Al3Ta(112)", "what_changes": "the other conductor, and with it the match of the lattices", "about": "These values are gathered from the members' own records, and the series may have further members that aren't given here. A pair of members is compared in the methods that have both. The methods disagree on it if two put it in opposite orders, each by more than any stated margin, and it's otherwise too close to tell if one is within that margin. Signs are counted likewise. A percentage is null where the mean size is within the margin. Agreement between methods doesn't show that they're right.", "quantities": [{"quantity": "the specific resistance at 300 K, in fΩ m²", "methods_and_checks": ["Landauer transmission at zero bias between perfect leads, by plane-wave DFT, with every method on one structure. The value is 1/G − (1/G₁ + 1/G₂)/2, where G₁ and G₂ are the ballistic conductances of the two leads alone. This method missed its lab check. On sharp joins of 27 pairs of elemental metals, the main method differed from the resistances measured in cold, mostly sputtered multilayers by a factor of 1.8 on average, with 16 too high, and several off by over threefold. A magnet counted by a quarter of the sum of its two spins' resistances. Without the 4 pairs that mix most in those samples the mean factor was 1.6. Where two pairs' measurements differ by over 75%, it ordered them rightly 83% of the time. Through a layer of h-BN it was many orders of magnitude under the one measurement, whose transferred sheet may not have been in clean contact. We found no usable measurement for a conducting liner, a residue or a compound's join."], "members": [{"member": "Cu(111)", "note": "15:3 cells of Cu:Al3Ta, with their closest rows 11° apart and strains of up to 2.4%. In r²SCAN, PBEsol, LAK and PBEsol+SOC: a crystal has few channels. The first transmission failed in PBEsol+SOC, and was run again with other settings. In r²SCAN, PBEsol and LAK the slab has about 15 Å of each crystal, k-points that span 57 Å and Fermi–Dirac occupations at 300 K. In PBEsol+SOC the slab has about 15 Å of each crystal, k-points that span 38 Å and Fermi–Dirac occupations at 300 K.", "r²SCAN": 6.24, "PBEsol": 5.88, "LAK": 6.04, "PBEsol+SOC": 7.74}, {"member": "Mo(110)", "note": "12:3 cells of Mo:Al3Ta, with their closest rows 0° apart and strains of up to 1.0%. In r²SCAN, PBEsol, LAK and PBEsol+SOC: a crystal has few channels. ", "r²SCAN": 7.16, "PBEsol": 6.63, "LAK": 6.79, "PBEsol+SOC": 9.22}, {"member": "Ru(0001)", "note": "13:3 cells of Ru:Al3Ta, with their closest rows 21° apart and strains of up to 2.0%. In r²SCAN, PBEsol, LAK and PBEsol+SOC: a crystal has few channels. ", "r²SCAN": 6.87, "PBEsol": 6.56, "LAK": 6.67, "PBEsol+SOC": 8.77}], "agreement": {"margin": 0.02, "all methods": {"on_each_member's_sign": {"agree": 3, "disagree": 0}, "on_each_pair's_order": {"agree": 3, "disagree": 0}}, "PBEsol against r²SCAN": {"on_each_member's_sign": {"agree": 3, "disagree": 0}, "on_each_pair's_order": {"agree": 3, "disagree": 0}, "mean_difference": -0.4, "mean_absolute_difference_as_percent_of_the_mean_size": 5.9, "mean_absolute_difference_in_changes_between_members_as_percent_of_their_mean_size": 23.9}, "LAK against r²SCAN": {"on_each_member's_sign": {"agree": 3, "disagree": 0}, "on_each_pair's_order": {"agree": 3, "disagree": 0}, "mean_difference": -0.257, "mean_absolute_difference_as_percent_of_the_mean_size": 3.8, "mean_absolute_difference_in_changes_between_members_as_percent_of_their_mean_size": 18.5}, "PBEsol+SOC against r²SCAN": {"on_each_member's_sign": {"agree": 3, "disagree": 0}, "on_each_pair's_order": {"agree": 3, "disagree": 0}, "mean_difference": 1.82, "mean_absolute_difference_as_percent_of_the_mean_size": 26.9, "mean_absolute_difference_in_changes_between_members_as_percent_of_their_mean_size": 60.9}}}, {"quantity": "the work of adhesion (the least, where several interfaces were parted), in J/m²", "methods_and_checks": ["Plane-wave DFT, at 0 K, with the other methods as single points. Works of adhesion missed our lab check, on 12 similar pairs, nearly all with Cu. Clean cells at 0 K differed from the measurements, most of which were made hot, by 99% of their size on average (10 too high)."], "members": [{"member": "Cu(111)", "note": "15:3 cells of Cu:Al3Ta, with their closest rows 11° apart and strains of up to 2.4%.", "r²SCAN": 2.91, "PBEsol": 3.08, "RPBE": 2.29}, {"member": "Mo(110)", "note": "12:3 cells of Mo:Al3Ta, with their closest rows 0° apart and strains of up to 1.0%.", "r²SCAN": 4.3, "PBEsol": 4.46, "RPBE": 3.71}, {"member": "Ru(0001)", "note": "13:3 cells of Ru:Al3Ta, with their closest rows 21° apart and strains of up to 2.0%.", "r²SCAN": 4.13, "PBEsol": 4.35, "RPBE": 3.52}], "agreement": {"margin": 0.05, "all methods": {"on_each_member's_sign": {"agree": 3, "disagree": 0}, "on_each_pair's_order": {"agree": 3, "disagree": 0}}, "PBEsol against r²SCAN": {"on_each_member's_sign": {"agree": 3, "disagree": 0}, "on_each_pair's_order": {"agree": 3, "disagree": 0}, "mean_difference": 0.183, "mean_absolute_difference_as_percent_of_the_mean_size": 4.9, "mean_absolute_difference_in_changes_between_members_as_percent_of_their_mean_size": 4.3}, "RPBE against r²SCAN": {"on_each_member's_sign": {"agree": 3, "disagree": 0}, "on_each_pair's_order": {"agree": 3, "disagree": 0}, "mean_difference": -0.607, "mean_absolute_difference_as_percent_of_the_mean_size": 16.0, "mean_absolute_difference_in_changes_between_members_as_percent_of_their_mean_size": 2.2}}}]}